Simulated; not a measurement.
{"formula": "HfZrAs2S2", "space_group": "Imm2", "property": "relaxed structure and formation energy", "method": {"name": "r²SCAN", "program": "dft", "known_error": "On compounds other than oxides and halides in our tests, it missed measured formation enthalpies by 0.06 eV per atom and volumes by 1.6% on average. Its competing phases and elements may have used any of our builds. Put on one zero, their energies agreed within 0.13 meV per atom in nine of ten, but about one magnetic run in fifty ended in another state."}, "notes": ["A learned potential took the relaxation's first steps, and DFT finished it. No distortion of lower symmetry was looked for, except any that an order of spins or orbitals brings, so the crystal may be unstable against one.", "The values with spin–orbit coupling rest on a further run, with no atom moved. All the others leave it out.", "The hull is built from a list of measured and predicted phases of these elements, in the same method. Most of those were relaxed by a learned potential and then loosely by DFT, which in a few left the potential's cell as it was.", "In our tests the cohesive energies of 22 transition metals missed by 0.4 eV per atom on average, and a compound carries its elements' errors in proportion.", "The states at the Fermi level are averaged over about 0.1 eV.", "A label such as S1 counts that element's sites, in the structure's order.", "Our list of phases has no other structure of this formula, so none was compared."], "structure": {"cell": {"a": 3.628, "b": 5.097, "c": 12.418}, "sites": [["Hf", "2a", 0, 0, 0], ["Zr", "2a", 0, 0, 0.277], ["As", "4d", 0, 0.2364, 0.6382], ["S", "2b", 0, 0.5, 0.3532], ["S", "2b", 0, 0.5, 0.9275]], "relaxed_in": "r²SCAN", "before_relaxation": {"source": "a calculated one from the Open Quantum Materials Database", "space_group": "Imm2", "cell": {"a": 3.617, "b": 5.126, "c": 12.428}, "sites": [["Hf", "2a", 0, 0, 0], ["Zr", "2a", 0, 0, 0.2779], ["As", "4d", 0, 0.2379, 0.639], ["S", "2b", 0, 0.5, 0.3523], ["S", "2b", 0, 0.5, 0.9304]]}}, "values": {"formation_energy_eV_per_atom": -1.378, "energy_above_hull_meV_per_atom": 3, "cohesive_energy_eV_per_atom": 5.33, "band_gap_eV": 0.0, "states_at_fermi_level_per_eV_per_atom": 0.18, "unenhanced_sommerfeld_coefficient_mJ_per_K2_per_mol_of_atoms": 0.43, "density_g_per_cm3": 7.0, "volume_Å3_per_atom": 19.13, "magnetic_order": "none", "formation_energy_with_spin_orbit_eV_per_atom": -1.377, "band_gap_with_spin_orbit_eV": 0.0, "states_at_fermi_level_with_spin_orbit_per_eV_per_atom": 0.17, "dimensions_of_bonding": 3, "is_polar": true, "nearest_neighbours_Å": {"As–As": 2.41, "Hf–S": 2.57, "Zr–S": 2.6}, "neighbours": {"Hf": "4 S (2 at 2.57 and 2 at 2.70 Å), 4 As at 2.84 Å and 1 Zr at 3.44 Å", "Zr": "4 S (2 at 2.60 and 2 at 2.72 Å), 4 As at 2.84 Å and 1 Hf at 3.44 Å", "As": "2 As at 2.41 and 2.69 Å, 2 Hf at 2.84 Å and 2 Zr at 2.84 Å", "S1": "2 Hf at 2.57 Å and 2 Zr at 2.72 Å", "S2": "2 Zr at 2.60 Å and 2 Hf at 2.70 Å"}, "shortest_distances_of_other_pairs_Å": {"Hf–Hf": 3.63, "Zr–Zr": 3.63}, "lowest_mixture_of_other_formulas": [{"formula": "ZrAs2", "space_group": "Pnma", "share_of_atoms": 0.5, "formation_energy_eV_per_atom": -0.959, "structure_is_from": "the Materials Project"}, {"formula": "HfS2", "space_group": "P-3m1", "share_of_atoms": 0.5, "formation_energy_eV_per_atom": -1.804, "structure_is_from": "the Materials Project"}], "energy_above_that_mixture_meV_per_atom": 3}, "notes_on_the_results": {"notes": ["Through its 4 As and 4 S, Hf shares faces with 2 Hf and 1 Zr, edges with 6 Zr, and corners with 2 Hf. Through its 4 As and 4 S, Zr shares faces with 1 Hf and 2 Zr, edges with 6 Hf, and corners with 2 Zr.", "The formation energy is relative to hcp Hf, ω-Zr (lower in r²SCAN than its usual form), black As (not its usual form) and orthorhombic S₈.", "No lower state came from starting with parallel spins.", "It has no gap, as the valence and conduction bands overlap, by at least 0.38 eV.", "With spin–orbit coupling it has no gap, as the valence and conduction bands overlap by at least 0.34 eV. Without it there is none, as they overlap by at least 0.38 eV. The two overlaps come from different k-points, so a change in them needn't all be the coupling's."]}, "run_times": {"relaxation_and_ground_state": ["The learned potential PET-MAD, first guess at the structure, which DFT may not use (6 atoms): 13 s on 4 vCPUs (AMD EPYC).", "r²SCAN single point, 5 runs (6 atoms): from 13 s (320 k-points, light settings) to 28 s (800 k-points) on 4 vCPUs (AMD EPYC), summing to 99 s.", "r²SCAN relaxation (6 atoms, 320 k-points, 6 steps): 33 s on 4 vCPUs (AMD EPYC).", "r²SCAN single point with band energies, 2 runs (6 atoms, 384 k-points): 10 s (bands at 306 k-points) and 25 s (bands at 1,205 k-points) on 16 vCPUs (AMD EPYC).", "r²SCAN single point with band energies, 2 runs (6 atoms, 384 k-points): 19 s (bands at 35 k-points) and 22 s (bands at 44 k-points) on 4 vCPUs (AMD EPYC).", "r²SCAN single point with density of states (6 atoms, 243 k-points, 1,944-point k-mesh for the density of states): 25 s on 4 vCPUs (AMD EPYC).", "r²SCAN+SOC single point with density of states (6 atoms, 243 k-points, 1,944-point k-mesh for the density of states): 28 s on 16 vCPUs (AMD EPYC).", "r²SCAN+SOC single point with band energies (6 atoms, 243 k-points, bands at 13 k-points): 10 s on 16 vCPUs (AMD EPYC).", "Together these used 34 vCPU-minutes."]}}